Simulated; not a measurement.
{"formula": "C9H10EuN3O9", "space_group": "P-1", "property": "magnetic ground state among collinear orders", "method": {"name": "r²SCAN+rVV10", "program": "dft", "known_error": "On compounds whose moments are Eu's in our tests, it told rightly whether a magnet has a net moment or is an antiferromagnet in 40 of 65, gave a net moment to 25 of the 51 antiferromagnets, and gave moments to all 6 that have no magnetic order. Its competing phases and elements may have used one too. Put on one zero, their energies agreed within 0.13 meV per atom in nine of ten, but about one magnetic run in fifty ended in another state."}, "notes": ["The moments are spins alone, and a site's is that within a sphere whose radius is about 0.4 of its atom's shortest bond.", "r²SCAN puts Eu's filled 4f levels too high, which narrows the gap of a compound of divalent Eu or closes it, and its volume can be 5% too small. It also binds trivalent Eu too weakly, by about 0.6 eV for each Eu atom beyond its usual error, in our test against measurement.", "Beside the open 4f shell of trivalent Ce, Eu or Yb, the gap in r²SCAN+rVV10 usually opens at the 4f levels, and was 4 to 8 times too narrow in our tests on five oxides."], "caution": "Some of these results are doubtful; see the notes after them.", "values": {"magnetic_order": "ferromagnetic", "kind_of_order_is_decided_in_this_method": false, "net_moment_μB_per_formula_unit": 6.0, "magnetisation_T": 0.22, "site_moments_μB": {"Eu": 5.95}, "list_of_orders": [{"order": "spins opposed in none of the Eu–Eu pairs at 4.72 Å, all at 6.17 Å and none at 7.95 Å", "energy_meV_per_magnetic_atom": -0.4}, {"order": "spins opposed in none of the Eu–Eu pairs at 4.72 Å, all at 6.17 Å and all at 7.95 Å", "energy_meV_per_magnetic_atom": -0.4}, {"order": "spins opposed in all of the Eu–Eu pairs at 4.72 Å, all at 6.17 Å and all at 7.95 Å", "energy_meV_per_magnetic_atom": -0.2}, {"order": "spins opposed in all of the Eu–Eu pairs at 4.72 Å, all at 6.17 Å and none at 7.95 Å", "energy_meV_per_magnetic_atom": -0.2}, {"order": "parallel spins", "energy_meV_per_magnetic_atom": 0}]}, "structure": {"cell": {"a": 7.995, "b": 9.111, "c": 10.081, "alpha": 66.05, "beta": 73.41, "gamma": 81.64}, "sites": [["Eu", "2i", 0.1199, 0.4428, 0.2049], ["C", "2i", 0.0263, 0.5887, 0.4562], ["C", "2i", 0.0659, 0.7833, 0.8888], ["C", "2i", 0.1822, 0.9175, 0.8449], ["C", "2i", 0.223, 0.9513, 0.9575], ["C", "2i", 0.2509, 1.0043, 0.6937], ["C", "2i", 0.3312, 0.0735, 0.9225], ["C", "2i", 0.3663, 0.1236, 0.6577], ["C", "2i", 0.4054, 0.1572, 0.7697], ["C", "2i", 0.4776, 0.4652, 0.9491], ["O", "2i", -0.0115, 0.786, 0.794], ["O", "2i", 0.013, 0.3222, 0.4705], ["O", "2i", 0.0493, 0.671, 0.0155], ["O", "2i", 0.1041, 0.6299, 0.3211], ["O", "2i", 0.1812, 0.9573, 0.367], ["O", "2i", 0.1958, 0.5094, 0.7264], ["O", "2i", 0.321, 0.4359, 0.9728], ["O", "2i", 0.3394, 0.2293, 0.2857], ["O", "2i", 0.3983, 0.5568, 0.1506], ["N", "2i", 0.4478, 0.6864, 0.4555], ["N", "2i", 0.4603, 0.2239, 0.5215], ["N", "2i", 0.4791, 0.7239, 0.3079], ["H", "2i", 0.0944, 0.0296, 0.319], ["H", "2i", 0.1218, 0.8574, 0.4314], ["H", "2i", 0.1648, 0.8794, 0.0741], ["H", "2i", 0.2197, 0.9778, 0.608], ["H", "2i", 0.2516, 0.4694, 0.8099], ["H", "2i", 0.2812, 0.5696, 0.6348], ["H", "2i", 0.3007, 0.1185, 0.3268], ["H", "2i", 0.3578, 0.1021, 1.0087], ["H", "2i", 0.3973, 0.2348, 0.3578], ["H", "2i", 0.421, 0.6637, 0.267]], "relaxed_in": "r²SCAN+rVV10", "starting_structure": "a measured one from the Crystallography Open Database"}, "ground_state": {"method": "r²SCAN+rVV10", "program": "dft", "energy_above_hull_meV_per_atom": 159}, "notes_on_the_results": {"notes": ["By their coarse meshes of k-points, the list's energies can be several meV off.", "The lowest orders that were compared lie within 1 meV per magnetic atom of each other, so in this method the crystal would order only below about 10 K, if at all, unless other pairs of spins couple more strongly.", "Its Eu has a moment of about 6 μB, which marks it as trivalent, or nearly so. The real trivalent ion has no moment in its ground state, since its orbital moment, which is left out here, cancels its spin. r²SCAN+rVV10 also puts its one empty majority-spin 4f level at or just above the Fermi level, which closes any real gap or makes it far too narrow.", "The magnetic order is undecided, since the lowest states are too close to rank with confidence. One of them has opposed spins and no net moment, and the values are for another.", "No state is clearly lower than this one, of those found from 16 collinear starts. The list's distances and energies, per Eu, are from rougher runs with fewer k-points, on the structure relaxed from parallel spins. With the full k-points, and relaxed only where that promised a gain, the best other state lies 0.4 meV per Eu lower. That is so slight that parallel spins are shown by convention. In the rougher runs, an opposed order at −0.1 meV per Eu has a gap in r²SCAN+rVV10 that is 0.08 eV wider than parallel spins'. The list leaves out further states, from 0.0 up."]}}